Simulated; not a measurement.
{"material": "amorphous C₆₃H₂₀Si₁₀N₇ at 2.733 g/cm³", "nominal_atomic_percent": {"C": 63.0, "H": 20.0, "N": 7.0, "Si": 10.0}, "how_its_cells_were_made": "Learned potentials (NEPs) cooled 6 melts of about 118 atoms (starting temperature 4000 K) at 8.8 to 35 K/ps, at the stated density. Of several coolings of each, the amorphous one of lowest energy was annealed by the learned potential PET-MAD. The amorphous ones were 6 from NEP89. VASP, in r²SCAN+rVV10 without spin, then relaxed each glass's atoms at 0 K. Springs hindered gas molecules from forming while it was hot. The density is an input. So fast a quench leaves far more dangling bonds than a real film has, and the composition may really crystallise or unmix.", "cell": "Number 1 of 6. One cell's values scatter about the glass's.", "atoms_in_the_cell": {"C": 75, "H": 24, "N": 8, "Si": 12}, "structure": {"method": "A learned potential's quench, last relaxed in r²SCAN+rVV10 by our DFT code.", "cubic_cell_side_angstrom": 9.416, "positions_angstrom": {"C": [[7.3, 2.6, 4.67], [8.99, 7.61, 0.5], [7.79, 0.06, 3.46], [7.01, 5.79, 2.3], [9.04, 0.4, 9.04], [2.28, 1.24, 4.74], [0.72, 1.03, 2.44], [1.67, 0.82, 6.08], [4.82, 2.13, 7.76], [8.26, 0.65, 0.91], [5.44, 8.75, 3.96], [9.32, 6.24, 0.7], [7.25, 1.61, 8.49], [4.39, 3.17, 5.39], [7.4, 6.85, 3.29], [2.38, 6.85, 9.04], [4.8, 5.65, 3.26], [5.45, 5.3, 8.19], [2.19, 8.5, 2.04], [8.94, 3.25, 1.47], [4.26, 4.67, 7.41], [8.14, 8.16, 2.82], [7.0, 1.28, 0.34], [2.4, 2.9, 3.06], [3.69, 1.08, 7.77], [3.45, 3.72, 2.76], [0.91, 6.68, 2.89], [8.92, 1.67, 1.87], [3.24, 9.21, 1.57], [6.21, 1.47, 4.74], [9.26, 8.49, 8.82], [5.76, 1.11, 1.23], [6.53, 0.3, 3.91], [0.22, 5.69, 2.01], [6.71, 8.22, 0.67], [8.77, 1.53, 8.07], [5.8, 5.17, 2.35], [1.96, 2.7, 4.43], [4.16, 7.13, 0.7], [6.38, 3.36, 6.93], [2.28, 7.06, 2.26], [4.42, 1.87, 1.38], [2.36, 3.18, 6.83], [8.72, 5.18, 4.78], [0.04, 4.28, 3.91], [2.87, 5.06, 4.83], [0.04, 5.18, 9.09], [1.98, 1.9, 2.06], [3.71, 4.88, 3.56], [8.41, 4.52, 6.07], [4.44, 3.25, 1.81], [8.04, 8.49, 1.33], [9.35, 2.91, 8.3], [4.87, 3.38, 6.8], [0.97, 9.01, 2.44], [0.2, 7.99, 2.89], [6.63, 4.33, 8.1], [0.07, 4.38, 2.44], [2.86, 6.4, 1.03], [4.77, 1.86, 4.85], [2.94, 4.08, 7.98], [6.33, 1.91, 7.45], [0.48, 3.08, 4.69], [9.35, 3.67, 0.02], [2.35, 1.66, 7.2], [5.57, 3.97, 1.65], [8.8, 1.21, 3.34], [2.88, 3.52, 5.4], [3.26, 1.19, 1.62], [5.58, 9.04, 1.12], [7.15, 3.72, 5.7], [4.39, 8.48, 1.23], [4.16, 9.12, 4.2], [8.77, 2.03, 4.62], [3.77, 0.98, 4.6]], "H": [[1.84, 0.59, 4.01], [1.69, 1.63, 8.07], [7.61, 5.51, 1.46], [1.7, 7.67, 9.17], [6.21, 1.31, 2.22], [3.39, 8.37, 4.14], [3.1, 3.49, 8.89], [5.03, 6.52, 0.81], [1.67, 2.44, 1.16], [6.36, 3.52, 1.08], [4.93, 3.9, 4.81], [6.51, 7.16, 0.73], [7.87, 3.45, 1.5], [4.82, 2.56, 8.77], [6.72, 3.75, 9.0], [5.22, 5.42, 9.23], [3.06, 6.91, 3.01], [6.53, 4.48, 5.21], [7.13, 3.06, 3.68], [1.92, 8.71, 7.86], [6.88, 8.44, 9.03], [3.46, 0.99, 8.84], [2.98, 5.33, 1.14], [0.22, 8.1, 7.91]], "N": [[8.09, 9.11, 6.1], [5.53, 6.35, 5.68], [3.74, 7.36, 8.73], [8.11, 6.4, 4.52], [5.7, 8.57, 7.26], [0.75, 7.32, 5.73], [3.33, 7.64, 6.27], [7.77, 6.85, 7.33]], "Si": [[3.88, 6.0, 6.08], [6.09, 6.86, 7.23], [1.86, 8.41, 6.42], [6.52, 0.38, 6.4], [1.64, 5.41, 8.05], [1.21, 5.98, 4.64], [5.7, 6.99, 4.11], [8.17, 5.24, 7.73], [9.18, 1.01, 6.18], [8.48, 7.48, 5.91], [4.04, 8.63, 7.57], [0.57, 3.7, 6.61]]}}, "density": {"method": "It's an input.", "g_per_cm3": 2.73}, "pressure": {"method": "The static pressure at that density, in r²SCAN+rVV10 by our DFT code.", "known_error": "It was within 1.5 GPa of VASP's in 19 films. It depends on the quench, and isn't a prediction of a deposited film's stress.", "caution": "Some of these results are doubtful; see the notes after them.", "gpa": 10.6, "notes_on_the_results": {"caution": ["At this density the quenched network is strongly compressed, so the values below aren't those of a film that is free of stress."]}}, "thermal_conductivity": {"method": "Calculated by the harmonic theory of Allen and Feldman, in r²SCAN+rVV10 without spin, by our plane-wave PAW DFT code. That relaxed the cell's atoms again at its volume, to 0.003 eV/Å, and found its force constants by perturbation theory, at 500 eV and the k-point (¼, ¼, ¼). They were interpolated to 4×4×4 wavevectors, with the long-ranged forces of the Born charges. A mode's diffusivity sums its couplings to the others by the heat flux, and we gave that sum's delta function a Gaussian's standard deviation of 2.5 meV, which is four spacings of the lower half of the modes. The modes have Bose–Einstein statistics, and the structure is frozen at every temperature. Anharmonicity, the long free paths of sound waves, any electrons' heat and a film's interfaces are left out.", "known_error": "It failed its check, and can read far too low. For 17 films of silicon nitride, silicon and carbon at room temperature, it gave a median 0.7 of the measured value, and 0.4 to 1.0 for eight in ten. It told them apart no better than one constant does. Hydrogenated silicon came out at a third of the measured value, and a bulk diamond-like carbon at under a tenth. Three carbon films read 0.8 to 1.5 at room temperature, and 0.4 to 0.9 at 100 K.", "cautions": ["Some of these results are doubtful; see the notes after them."], "at_300_k_w_per_m_k": 1.48, "along_x_y_and_z_at_300_k_w_per_m_k": [1.76, 1.7, 0.97], "by_temperature_w_per_m_k": {"100 K": 0.438, "150 K": 0.765, "200 K": 1.05, "250 K": 1.29, "300 K": 1.48, "400 K": 1.75, "500 K": 1.92, "600 K": 2.04}, "notes_on_the_results": {"cautions": ["In this cell, halving or doubling the Gaussian changes the value at 100 K by 27%."]}}, "dielectric_response": {"method": "Perturbation theory in r²SCAN+rVV10 by our DFT code, on a shifted 2×2×2 mesh, with the ions' part from the harmonic modes at Γ. One soft mode can dominate that part in a cell.", "known_error": "These weren't checked against measurements, and defect levels in a quenched cell's gap can inflate them. In 16 cells the electronic constant was a median 7% above that of a method in VASP, and the static one 11%.", "electronic_dielectric_constant": 8.25, "static_dielectric_constant": 9.92, "mean_born_charges_e": {"C": -0.19, "H": 0.0, "N": -2.47, "Si": 2.83}}, "run_times": ["r²SCAN+rVV10 relaxation, perturbation theory with a field and Allen–Feldman sums in our DFT code (119 atoms): 565 s on 16 vCPUs (AMD EPYC)."]}